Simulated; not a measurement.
{"formula": "Tl2CeP2S7", "space_group": "P2_1/c", "property": "the gap and the moments in a hybrid functional", "method": {"name": "a hybrid functional, starting from the crystal as relaxed in r²SCAN+rVV10", "program": "dft", "settings": {"hybrid": "r2SCANh"}, "run_in": "r²SCANh", "as_run": ["The DFT code calculated the crystal as relaxed in r²SCAN+rVV10, with no atom moved and in its magnetic order, in r²SCANh, which has 10% exact exchange at every range, with the rest of exchange and correlation from r²SCAN."], "in_general": "Bands and any moments are made self-consistent in the hybrid from the ground state's magnetic order, with atoms held and without spin–orbit coupling. The less a crystal screens, the more exact exchange it needs. In our tests against 125 nonmagnetic solids' measured gaps, HSE06 was mostly nearer where PBE0 gave under 5 eV, which averaged 0.5 too wide. PBE0 was nearer above. Beyond 6.5 eV both fell short. The DFT code gives the levels and the moments, and our own scripts find the band edges among them.", "caveats": ["Spin–orbit coupling, which is left out, may narrow this gap. In our tests on 202 insulators with thallium, pooled over methods from PBE and r²SCAN to hybrids and G₀W₀, it took 0.15 eV off the gap in the median, and up to 1.0."]}, "notes": ["The DFT code calculated the crystal as relaxed in r²SCAN+rVV10, with no atom moved and in its magnetic order, in r²SCANh, which has 10% exact exchange at every range, with the rest of exchange and correlation from r²SCAN."], "values": {"band_gap_by_r²SCANh_in_eV": 2.69}, "structure": {"cell": {"a": 9.219, "b": 6.714, "c": 20.46, "beta": 107.95}, "sites": [["Tl", "4e", 0.1782, 0.0152, 0.3145], ["Tl", "4e", 0.2465, 0.5153, 0.4907], ["Ce", "4e", 0.3373, 0.0277, 0.6514], ["P", "4e", 0.034, 0.0074, 0.453], ["P", "4e", 0.4312, 0.5121, 0.334], ["S", "4e", 0.0494, 0.2445, 0.6005], ["S", "4e", 0.0734, 0.7484, 0.0997], ["S", "4e", 0.2178, 0.0003, 0.7661], ["S", "4e", 0.2622, 0.0229, 0.4885], ["S", "4e", 0.4111, 0.0577, 0.2175], ["S", "4e", 0.4486, 0.7458, 0.3994], ["S", "4e", 0.4758, 0.2376, 0.8935]], "relaxed_in": "r²SCAN+rVV10", "starting_structure": "a measured one from the Crystallography Open Database"}, "notes_on_the_results": {"notes": ["Band gap (r²SCANh): 2.69 eV, direct, at the zone-boundary point k = (0.5, 0, −0.5). Both edges belong to the majority spin. The valence bands are as high at the zone-boundary point k = (0.5, 0, 0), to within 0.01 eV. Spin–orbit coupling, which is left out, may narrow this gap. In our tests on 202 insulators with thallium, pooled over methods from PBE and r²SCAN to hybrids and G₀W₀, it took 0.15 eV off the gap in the median, and up to 1.0. r²SCAN+rVV10's own gap is 0.92 eV, from a point near k = (0.17, 0.33, 0) to the zone-boundary point k = (0.5, 0, 0), and its least direct gap within one spin is 0.94 eV. Here k is in the reciprocal axes of the conventional cell.", "Moments in r²SCANh: Ce 0.99 (0.99 before) μB, with a net moment of 1.00 μB per formula unit."]}, "run_times": {"this_calculation": ["r²SCANh single point (48 atoms, 4 k-points, spin-polarised): 16 min on 32 vCPUs (AMD EPYC).", "r²SCANh single point with band energies (48 atoms, 4 k-points, bands at 7 k-points, spin-polarised): 41 min on 32 vCPUs (Intel Xeon).", "Together these used 30 vCPU-hours."]}}